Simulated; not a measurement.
{"material": "amorphous Si₅₇K₃₀B₁₃ oxide", "nominal_atomic_percent": {"B": 5.23, "K": 12.07, "O": 59.76, "Si": 22.94}, "how_its_cells_were_made": "The learned potential PET-MAD-S 1.6 cooled 6 melts of about 102 atoms (starting temperature 4200 to 4400 K) at 120 K/ps, with its pressure corrected to DFT's, to 45% of their starting temperature, and then to 300 K in a few ps. VASP, in r²SCAN+rVV10 without spin, then relaxed each glass's atoms and volume at 0 K. Springs kept the hot anions from pairing. So fast a quench leaves more disorder than a real glass has, and the composition may really crystallise or unmix.", "cell": "Number 2 of 6. One cell's values scatter about the glass's.", "atoms_in_the_cell": {"B": 5, "K": 13, "O": 62, "Si": 24}, "structure": {"method": "A learned potential's quench, last relaxed in r²SCAN+rVV10 by our DFT code.", "cubic_cell_side_angstrom": 11.949, "positions_angstrom": {"B": [[6.85, 11.63, 9.23], [4.73, 4.78, 1.01], [6.1, 9.69, 5.95], [10.2, 3.04, 7.62], [6.79, 4.4, 6.21]], "K": [[0.6, 5.2, 2.06], [10.64, 2.81, 11.88], [3.61, 3.25, 3.43], [4.06, 0.52, 7.71], [2.03, 7.21, 6.51], [7.84, 4.87, 1.05], [11.72, 4.99, 9.59], [7.13, 3.26, 9.4], [7.2, 0.66, 6.18], [1.12, 3.69, 6.15], [10.38, 4.03, 4.26], [6.65, 6.52, 4.02], [10.21, 0.1, 8.74]], "O": [[7.56, 8.34, 8.82], [3.03, 2.21, 0.42], [9.68, 7.98, 0.89], [1.34, 8.12, 10.81], [9.72, 9.3, 7.73], [6.17, 0.23, 0.82], [5.35, 4.86, 2.16], [0.35, 7.88, 1.39], [2.98, 3.64, 10.22], [8.46, 6.79, 10.74], [1.99, 5.17, 8.15], [0.94, 3.87, 11.88], [10.25, 4.33, 7.06], [2.25, 0.54, 3.86], [5.19, 8.38, 2.34], [6.44, 3.2, 6.84], [10.39, 6.72, 7.71], [0.8, 2.78, 3.61], [9.14, 2.95, 2.14], [8.01, 4.85, 5.92], [4.72, 0.79, 3.01], [9.48, 1.62, 4.41], [1.19, 10.11, 0.48], [3.77, 10.32, 3.43], [9.88, 2.78, 8.87], [6.47, 10.95, 10.41], [4.53, 4.27, 8.28], [9.65, 6.42, 5.39], [11.87, 0.61, 4.98], [2.94, 11.78, 1.39], [10.45, 5.6, 11.93], [10.58, 7.68, 3.36], [2.96, 8.19, 0.97], [5.2, 7.42, 11.79], [6.35, 10.7, 3.01], [6.41, 0.85, 8.87], [0.06, 10.33, 10.09], [5.56, 5.03, 5.9], [0.24, 8.47, 8.33], [9.62, 11.69, 6.28], [6.24, 6.22, 9.65], [3.74, 2.88, 6.09], [10.73, 7.96, 10.46], [5.66, 8.89, 4.82], [4.86, 9.95, 0.29], [3.7, 6.11, 10.0], [10.84, 10.01, 2.16], [1.54, 0.38, 11.13], [0.09, 0.47, 2.38], [11.41, 8.32, 5.85], [5.4, 10.69, 6.41], [11.06, 11.71, 0.13], [0.29, 6.05, 4.7], [7.36, 9.26, 6.4], [10.74, 2.11, 6.7], [9.4, 0.26, 2.1], [3.33, 4.67, 0.84], [4.15, 0.19, 11.04], [7.25, 1.27, 3.07], [8.2, 5.82, 8.15], [7.83, 10.92, 8.49], [5.44, 4.85, 11.7]], "Si": [[7.69, 6.82, 9.31], [3.37, 11.82, 2.94], [8.1, 9.49, 7.82], [10.83, 8.41, 1.96], [10.39, 0.91, 5.61], [8.86, 1.6, 2.89], [10.82, 11.57, 1.76], [5.45, 11.31, 11.59], [5.23, 9.59, 3.44], [2.92, 0.68, 0.02], [0.74, 1.21, 3.71], [1.49, 8.53, 0.44], [11.05, 7.07, 4.82], [4.55, 8.48, 0.84], [0.1, 8.69, 9.92], [3.2, 4.81, 9.1], [5.11, 6.15, 10.78], [9.89, 7.01, 11.52], [4.83, 3.77, 6.77], [2.48, 3.65, 11.78], [10.86, 8.21, 7.37], [0.48, 11.15, 11.43], [6.17, 0.27, 2.45], [9.29, 5.65, 6.87]]}}, "density": {"method": "The volume that VASP's r²SCAN+rVV10 gave after the learned potential's quench.", "known_error": "It was 4% from the measured density (root mean square) in 45 oxide glasses and dense films.", "g_per_cm3": 2.17}, "thermal_conductivity": {"method": "Calculated by the harmonic theory of Allen and Feldman, in r²SCAN+rVV10 without spin, by our plane-wave PAW DFT code. That relaxed the cell's atoms again at its volume, to 0.003 eV/Å, and found its force constants by perturbation theory, at 500 eV and Γ. They were interpolated to 4×4×4 wavevectors, with the long-ranged forces of the Born charges. A mode's diffusivity sums its couplings to the others by the heat flux, and we gave that sum's delta function a Gaussian's standard deviation of 1.3 meV, which is four spacings of the lower half of the modes. The modes have Bose–Einstein statistics, and the structure is frozen at every temperature. Anharmonicity, the long free paths of sound waves, any electrons' heat and a film's interfaces are left out.", "known_error": "It usually reads low, and it failed its check on films. For about 55 bulk oxide glasses at room temperature, it gave a median 0.8 of the measured value, and 0.65 to 1.1 for eight in ten. About a quarter of those were measured as diffusivities, which we multiplied by our own heat capacities. For 19 oxide and nitride films the median was 0.8 too, but that range was 0.5 to 1.6, and it predicted the changes between one laboratory's films no better than assuming none. In–Zn and In–Ga–Zn oxides read 0.45 to 0.75, and no oxide of Hf or Zr could be checked. Other temperatures are nearly unchecked, and the cold values can be much lower still, as Si₃N₄'s was at 100 K.", "at_300_k_w_per_m_k": 0.59, "along_x_y_and_z_at_300_k_w_per_m_k": [0.621, 0.537, 0.614], "by_temperature_w_per_m_k": {"100 K": 0.341, "150 K": 0.437, "200 K": 0.504, "250 K": 0.553, "300 K": 0.59, "400 K": 0.645, "500 K": 0.68, "600 K": 0.704}}, "dielectric_response": {"method": "Perturbation theory in r²SCAN+rVV10 by our DFT code, on a shifted 2×2×2 mesh, with the ions' part from the harmonic modes at Γ. One soft mode can dominate that part in a cell.", "known_error": "These weren't themselves checked against measurements. In 356 oxide cells both constants were a median 2% above those of a method in VASP, whose static constant erred by about 25% against measured oxides. That one was 1.6 to 1.8 times too high for five of nine films with much La or Zr, and only 0.4 to 0.6 of the four highest measured constants, those of Nb₂O₅, SrTa₂O₆, LaLuO₃ and a bismuth borate.", "electronic_dielectric_constant": 2.13, "static_dielectric_constant": 4.98, "mean_born_charges_e": {"B": 1.94, "K": 1.15, "O": -1.59, "Si": 3.07}}, "run_times": ["r²SCAN+rVV10 relaxation, perturbation theory with a field and Allen–Feldman sums in our DFT code (104 atoms): 527 s on 16 vCPUs (AMD EPYC)."]}